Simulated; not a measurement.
{"formula": "RbB3N2H12", "space_group": "P2_1/c", "property": "lattice thermal conductivity", "of": {"temperature_K": 600}, "method": {"name": "the phonons' Boltzmann equation with three-phonon, four-phonon and isotope scattering, and wave-like tunnelling between branches, on forces from r²SCAN", "program": "The DFT code, phono3py 4.13 and FourPhonon 1.3, with our own scripts for the force constants", "known_error": "In our tests near 300 K, some in PBEsol, crystals that were too anharmonic for this method or had imaginary modes came out at 0.3 to 4 times the measured value."}, "notes": ["Wavevectors q are in the reciprocal axes of the conventional cell.", "The remaining notes are on the crystal's structure and ground state.", "The gap in r²SCAN is typically 20 to 30% too narrow, by our tests."], "caution": "Some of these results are doubtful; see the notes after them.", "structure": {"cell": {"a": 7.462, "b": 4.741, "c": 19.362, "beta": 96.93}, "sites": [["Rb", "4e", 0.0218, 0.1344, 0.1306], ["B", "4e", 0.2495, 0.1423, 0.3088], ["B", "4e", 0.2825, 0.6408, 0.5123], ["B", "4e", 0.398, 0.7051, 0.142], ["N", "4e", 0.427, 0.693, 0.0637], ["N", "4e", 0.4507, 0.0262, 0.3141], ["H", "4e", 0.1334, 0.7406, 0.5164], ["H", "4e", 0.1495, -0.0186, 0.2731], ["H", "4e", 0.2458, 0.1233, 0.7825], ["H", "4e", 0.2051, 0.3463, 0.8674], ["H", "4e", 0.2497, 0.6102, 0.149], ["H", "4e", 0.3212, 0.6639, 0.4529], ["H", "4e", 0.2859, 0.1083, 0.0292], ["H", "4e", 0.4094, 0.5504, 0.6618], ["H", "4e", 0.4265, 0.4869, 0.0487], ["H", "4e", 0.4541, 0.6752, 0.8329], ["H", "4e", 0.4477, 0.2316, 0.9423], ["H", "4e", 0.4852, 0.0034, 0.265]], "relaxed_in": "r²SCAN", "starting_structure": "a measured one from the Crystallography Open Database"}, "values": {"conductivity_W_per_m_K": null}, "ground_state": {"method": "r²SCAN", "program": "dft", "energy_above_hull_meV_per_atom": 44, "magnetic_order": "none"}, "notes_on_the_results": {"notes": ["The conductivity isn't settled, since the calculation gives its phonons a mean width of 29.0% of their frequencies, counting none as over 100%, which is too wide for the method, whose limit is 8%. That width may be the method's error, since the crystal has stiff bonds, with phonons up to 3467 cm⁻¹, and where such bonds swing, as in a molecular ion, this method can overstate four-phonon scattering. Without four-phonon scattering, whose calculated rates are unsure once they are so high, the mean width would be 5.5%. The fitted force constants give no imaginary phonon.", "The solution itself came to 2.23 W/(m K), as a mean over directions. That and the figures below may be far off, and count as no values. In our tests, crystals that were too anharmonic mostly came out at 0.4 to 0.9 times their measured conductivities, but CuI at 4 times. The force constants were fitted to the forces in 70 randomly displaced supercells, with Born charges found by perturbation theory with r²SCAN.", "By direction, the solution came to 1.99 W/(m K) along a, 2.70 along b and 2.05 along c, and its principal values are 1.78, 2.21 and 2.70. The lowest lies 37° from the normal to b and c.", "The heat capacity is 2.58 MJ/(m³ K). In displacements as large as classical thermal motion's, the cubic forces are 21% of the harmonic ones. The strongest bonds set that figure, which says little of a loosely held atom. Over all the modes, most of which carry little heat, the phonons' widths are on average 29.0% of their frequencies, and would be 5.5% without four-phonon scattering. Four-phonon collisions make 34% of the scattering of those that carry the heat.", "Half of the heat is carried by phonons below 38 cm⁻¹, and nine tenths below 98, in a spectrum that reaches 3467 and whose widest gap runs from 2441 to 3400. Half is carried by free paths of over 1.9 nm, in modes that hold 0.73% of the heat capacity. Half is carried by phonons that are faster than 1.6 km/s, and half by those that live longer than 1.1 ps. These medians follow whichever modes still carry the heat, so more scattering can raise them.", "By frequency, in steps of 20 cm⁻¹ from zero, the shares of the heat are 7, 47, 26, 5, 4, 3 and 2%, with 4% above 140. By branch, counted from the lowest at each wavevector, the first 6 carry 22, 21, 5, 8, 9 and 3%, and the other 210 together 33%.", "These are the 8 modes with the largest shares of the heat on this mesh of 45 wavevectors, each with its number of equivalent wavevectors, its frequency, speed and lifetime, and their joint share: branch 2 at q = (0, 1/5, 1/3), ×4, 32 cm⁻¹, 1.9 km/s, 1.8 ps, 5.8%; branch 8 at q = (1/3, 0, −1/3), ×2, 55 cm⁻¹, 2.8 km/s, 1.1 ps, 4.7%; branch 2 at q = (0, 0, 1/3), ×2, 11 cm⁻¹, 2.0 km/s, 8.8 ps, 4.3%; branch 1 at q = (1/3, 0, −1/3), ×2, 29 cm⁻¹, 2.0 km/s, 1.8 ps, 4.3%; branch 1 at q = (0, 1/5, 1/3), ×4, 28 cm⁻¹, 1.6 km/s, 1.9 ps, 4.2%; branch 5 at q = (0, 0, 1/3), ×2, 25 cm⁻¹, 3.9 km/s, 2.2 ps, 4.1%; branch 2 at q = (0, 1/5, 0), ×2, 31 cm⁻¹, 1.9 km/s, 1.9 ps, 3.6%; branch 5 at q = (0, 1/5, 1/3), ×4, 47 cm⁻¹, 2.0 km/s, 0.95 ps, 3.1%. The modes nearest Γ also stand for the longer waves that the mesh misses, so their shares, and those of the lowest frequencies, depend on the mesh. The four-phonon rates are sampled at random, so the lifetime and share of a mode that is scattered mostly that way can be far off.", "It would be 4% higher without four-phonon scattering, the same with one isotope of each element, and the same by relaxation times. Tunnelling between modes gives 94% of it, or 2.1 W/(m K), which is left out of the shares of the heat above. In grains of 100 nm, whose walls scatter every phonon, it is 2.23 W/(m K), or 100% as much. That includes 2.1 W/(m K) of tunnelling, which was calculated again with the walls' scattering added to the modes' widths. Of the heat in those grains, tunnelling aside, half is carried below 39 cm⁻¹ and nine tenths below 99, and the lowest three branches carry 48%. With tunnelling, the conductivity within such a grain is 1.98 W/(m K) along a, 2.70 along b and 2.05 along c. Tunnelling isn't calculated again for the mean values without four-phonon scattering and with one isotope of each element, but is held at 2.1 W/(m K).", "By the fitted force constants, the lowest optical mode at Γ is 25 cm⁻¹, moving the atoms mostly along b, with 72% of its kinetic energy on Rb, 13% on B and 10% on N; and the lowest mode of the waves that double the cell, at q = (0, 0, 1/2), is 13 cm⁻¹, with 58% of its kinetic energy on Rb, 19% on B and 16% on N. Under 40 cm⁻¹ the fit can be off by tens of cm⁻¹, and can hide a weak instability. A mode can be low because its atoms are heavy, so these shares needn't show which atom is held most loosely.", "At 600 K its phonons are strongly damped. Heat then also shifts their frequencies, which is left out, and can change the value by a third or more. The widths and the four-phonon share may be too high, and the conductivity too low, since the crystal has stiff bonds, with phonons up to 3467 cm⁻¹, and where such bonds swing, as in a molecular ion, this method can overstate four-phonon scattering. Hydrogen's zero-point motion is large, and its effect on the force constants is left out. In our test, r²SCAN gave LiH 1.5 times its measured conductivity, and NaH 3 times a pressed pellet's.", "In its harmonic spectrum, by frozen waves, a mode at Γ or on the zone's boundary is too soft, beside the calculation's noise, to be sure of its frequency or that it's real."]}, "run_times": {"this_property": ["Drawing of randomly displaced supercells: 22 s on 4 vCPUs (Intel Xeon).", "r²SCAN single point, 74 runs: from 7 s (216 atoms, 2 k-points) to 52 s (360 atoms, 3 k-points) on 16 vCPUs, summing to 29 min.", "r²SCAN DFPT permittivity and Born charges with their ground state (72 atoms, 18 k-points, further k-points of its own for the field's response): 31 s on 16 vCPUs (Intel Xeon).", "phono3py and FourPhonon, phonon Boltzmann transport with three-phonon scattering and randomly sampled four-phonon processes, after a fit of force constants to given forces (72 atoms, 45 three-phonon q-points): 49 min on 32 vCPUs (AMD EPYC).", "Together these used 34 vCPU-hours."]}}